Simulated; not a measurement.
{"formula": "Sc12ZrAl3", "space_group": "P4/mmm", "property": "magnetic ground state among collinear orders", "method": {"name": "r²SCAN", "program": "dft", "known_error": "On metals with no moment on V to Ni or in an f shell in our tests, it told rightly whether a magnet has a net moment or is an antiferromagnet in 4 of 7, gave moments to 7 of 18 that have no magnetic order, and made weak magnets' moments several times too large. Its competing phases and elements may have used any of our builds. Put on one zero, their energies agreed within 0.13 meV per atom in nine of ten, but about one magnetic run in fifty ended in another state."}, "notes": ["The moments are spins alone, and a site's is that within a sphere whose radius is about 0.4 of its atom's shortest bond.", "A label such as Sc1 counts that element's sites, in the structure's order.", "r²SCAN can give a metal moments that are too large, or that the real one lacks, and can choose the wrong order."], "caution": "Some of these results are doubtful; see the notes after them.", "structure": {"cell": {"a": 4.478, "c": 17.956}, "sites": [["Sc", "1a", 0, 0, 0], ["Sc", "1b", 0, 0, 0.5], ["Sc", "2g", 0, 0, 0.2574], ["Sc", "4i", 0, 0.5, 0.13], ["Sc", "4i", 0, 0.5, 0.3759], ["Zr", "1c", 0.5, 0.5, 0], ["Al", "1d", 0.5, 0.5, 0.5], ["Al", "2h", 0.5, 0.5, 0.255]], "relaxed_in": "r²SCAN", "starting_structure": "a calculated one from the Alexandria database"}, "values": {"magnetic_order": "ferrimagnetic", "kind_of_order_is_decided_in_this_method": true, "net_moment_μB_per_formula_unit": 2.31, "magnetisation_T": 0.075, "site_moments_μB": {"Sc1": -0.09, "Sc2": -0.52, "Sc3": 0.52, "Sc4": 0.12, "Sc5": 0.18, "Zr": 0.05, "Al2": -0.04}, "spin_polarisation_at_fermi_level_percent": -10, "list_of_orders": [{"order": "spins opposed in all of the Sc2–Sc3 pairs at 4.38 Å (0.5 μB on only 3/11 of the Sc)", "energy_meV_per_magnetic_atom": -5.5}, {"order": "the ground state's order (spins opposed in none of the Sc3–Sc5 pairs at 3.11 Å, all of the Sc2–Sc5 pairs at 3.15 Å and all of the Sc2–Sc3 pairs at 4.38 Å)", "energy_meV_per_magnetic_atom": -5.5}, {"order": "spins opposed in none of the Sc3–Sc5 pairs at 3.11 Å, none of the Sc2–Sc5 pairs at 3.15 Å, none of the Sc2–Sc3 pairs at 4.38 Å and all of the Sc3–Zr pairs at 5.60 Å (0.2 μB on Zr)", "energy_meV_per_magnetic_atom": 0}]}, "ground_state": {"method": "r²SCAN", "program": "dft", "energy_above_hull_meV_per_atom": 52}, "notes_on_the_results": {"notes": ["By their coarse meshes of k-points, the list's energies can be several meV off.", "The polarisation is averaged over about 0.1 eV, and is negative since it favours the minority spin.", "Spins are opposed in all of the Sc2–Sc3 pairs at 4.36 Å and in none of the Sc2–Sc2 pairs at 4.48 Å.", "This is the lowest state found from 50 collinear starts. The list's distances and energies, per magnetic atom, are from rougher runs with fewer k-points, on the structure relaxed from parallel spins. With the two compared states relaxed and with the full k-points, this state lies 7.4 meV per magnetic atom below the state that parallel spins led to. Some spins of a parallel start turned over by themselves, so there is no relaxed parallel state to compare with. One of the rougher runs did end with its spins parallel, at +31 on the list's scale. The list leaves out further states, from +2.8 up. The atoms that count as magnetic here are 1/4 of the Sc."]}}